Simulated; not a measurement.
{"formula": "C10H6CdN10O6", "space_group": "C2/c", "property": "point defect", "of": {"defect": "C vacancy", "site": ["C", "8f", 0.1138, 0.4141, 0.6814]}, "method": {"name": "r²SCAN+rVV10 supercell at one k-point, searched from several starting structures in PBEsol, corrected for its size, and set against HSE06's band edges", "program": "VASP 6.6.1, with our DFT code for the band edges and the permittivity, and pydefect 0.10.1 for the correction"}, "notes": ["The remaining notes are on the crystal's structure and ground state.", "The gap in r²SCAN+rVV10 is typically 20 to 30% too narrow, by our tests."], "caution": "Some of these results are doubtful; see the notes after them.", "structure": {"cell": {"a": 17.902, "b": 6.243, "c": 13.828, "beta": 108.41}, "sites": [["Cd", "4e", 0, 0.2433, 0.25], ["C", "8f", 0.0528, 0.4576, 0.5846], ["C", "8f", 0.1138, 0.4141, 0.6814], ["C", "8f", 0.1661, 0.4839, 0.8508], ["C", "8f", 0.1748, 0.271, 0.6876], ["C", "8f", 0.227, 0.3406, 0.8561], ["O", "8f", 0.0043, 0.048, 0.6386], ["O", "8f", 0.098, 0.1852, 0.9747], ["O", "8f", 0.1131, 0.053, 0.3676], ["N", "8f", 0.0057, 0.4095, 0.4149], ["N", "8f", 0.0597, 0.3653, 0.5005], ["N", "8f", 0.0698, 0.0617, 0.9027], ["N", "8f", 0.1091, 0.4809, 0.2637], ["N", "8f", 0.2314, 0.2338, 0.7747], ["H", "8f", 0.1631, 0.4284, 0.4171], ["H", "8f", 0.1765, 0.1853, 0.6201], ["H", "8f", 0.2264, 0.1852, 0.0725]], "relaxed_in": "r²SCAN+rVV10", "starting_structure": "a measured one from the Crystallography Open Database"}, "values": {"stable_charges": null, "transition_levels": null, "formation_energy_with_fermi_level_at_valence_band_top_eV": null, "formation_energy_with_fermi_level_in_mid_gap_eV": null}, "ground_state": {"method": "r²SCAN+rVV10", "program": "our DFT code", "energy_above_hull_meV_per_atom": 535, "magnetic_order": "none"}, "notes_on_the_results": {"notes": ["Charges from +2 to −2 were calculated, in a supercell of 132 atoms whose images lie 9.5 Å apart. There, at one mean-value k-point, away from Γ, VASP relaxed 18 defect structures with PBEsol, and then, with r²SCAN+rVV10, the best at each charge that the defect held. A relaxation stops, often at its first step in the second functional, once it is predicted to gain under 4 meV more in the first or 8 meV in the second, and that gain is counted. One that runs out of steps may have up to 50 meV left. The size correction (after Kumagai and Oba) uses a static permittivity of 3.6 to 5.3 by axis. Of three sites it is on the one that is lowest at a charge of 0, by 0.14 and 1.00 eV in PBEsol. Its other charges were started only there, and on another site its levels may differ. Of the five sites that C has, only three were calculated.", "The band edges are HSE06's, by our DFT code, 2.9 eV apart. Aligned by the mean electrostatic potential, HSE06's valence-band top lies 0.80 eV below r²SCAN+rVV10's, and its conduction-band bottom 0.51 eV above r²SCAN+rVV10's, whose gap is 1.59 eV with the supercell's settings. Unless it is said below, a deep level stays put while those edges move, so its depth changes by that edge's shift.", "The defect's levels aren't settled, since at a charge of −2 a run didn't finish or didn't settle.", "The study goes on without counting those runs of the defect, so none of the numbers below is settled. That leaves no calculated state at a charge of −2, though one there may be stable. It may lie far lower, so any formation energy below may be far too high, and any charge beyond those that were calculated is a guess. The states that are counted give no level in the gap.", "At a charge of 0, one N atom nearby moves 1.5 Å, into the empty site, and then has 3 C at 1.36 to 1.40 Å.", "Formation energy, not settled: 0.10 eV with the Fermi level in mid-gap (0.10 eV at the valence-band top and 0.10 eV at the conduction-band bottom), with a chemical potential, counted from the element at 0 K, of 0.00 eV for C, in equilibrium with elemental C, solid C₃H₃O₃N₃ from the Materials Project and solid NH₄CH₂O₂N from the Materials Project. By these energies the crystal can't form from H₂, N₂ and O₂ at 1000 K and 1 bar (−0.71 eV for H, −1.03 eV for N and −1.10 eV for O), so, of the growths that its competing phases allow, the one that needs the least of those gases is taken, whether or not it is the best. These energies put the crystal 524 meV per atom above its competing phases of other formulas, so it is taken as level with them, which narrows the chemical potentials' range or fixes them.", "At a charge of −2 at least one starting structure didn't settle, or rearranged the whole cell, and is left out.", "At a charge of 0 it has in effect become N on C's site beside a vacancy of N. No barrier to that change was calculated, so a plain vacancy may persist, with other levels. Only the nearest neighbours are listed, so longer bonds may be left out."], "on_the_method": {"known_error": "This sort of defect wasn't checked systematically, but donors' levels deeper than 0.1 eV were 0.4 eV from measured ones on average, and anion vacancies' 0.6 eV; formation energies were 0.5 eV off for Schottky and Frenkel pairs, nearly all in halides, and a like calculation of neutral oxygen vacancies was 0.8 eV off."}}, "run_times": {"this_property": ["Our DFT code, r²SCAN single point, 2 runs (66 atoms): 10 s (16 k-points) and 20 s (60 k-points) on 16 vCPUs (AMD EPYC).", "Our DFT code, r²SCAN single point with band energies, 3 runs (66 atoms): from 22 s (30 k-points, bands at 4 k-points) to 33 s (16 k-points, bands at 52 k-points) on 16 vCPUs, summing to 80 s.", "Our DFT code, HSE06 single point with band energies (66 atoms, 16 k-points, bands at 1 k-point): 4.6 min on 32 vCPUs (Intel Xeon).", "Our DFT code, r²SCAN DFPT Γ-point phonons, permittivity and Born charges with their ground state (66 atoms, 24 k-points, further k-points of its own for the field's response): 4.9 min on 16 vCPUs (AMD EPYC).", "pydefect, finite-size charge corrections, 11 runs: 2 to 3 s each on 4 vCPUs, summing to 27 s.", "Its runs, timed or not, include those on the perfect crystal, and any on an element, but not those behind its hull of competing phases."]}}